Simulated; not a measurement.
{"formula": "PdAu4In2", "space_group": "Cmmm", "property": "orbital make-up of the electronic states", "method": {"name": "r²SCAN, with Löwdin's projections of the states", "program": "our DFT code", "known_error": "In our tests on 61 crystals, our DFT code and VASP agreed within 0.05 eV on a centre and 1 point on a share nine times in ten, but another choice of orbitals often changes a share by 10 to 60% of itself, and typically moves a centre by 0.1 eV, or by 0.3 for an early metal's d and 0.7 for a metal's p."}, "notes": ["Our DFT code projects the states on free atoms' orbitals, made orthogonal by Löwdin's method, and our own script averages over energy, so counts and shares are approximate.", "A shell's centre is the mean energy of the middle 80% of its filled states, over all its element's atoms, and its marks are the means around their 10% and 90% points. Its count includes its share of the bonds, so a formally empty shell has one too.", "Energies are from the Fermi level, and states are counted down to −12 eV, or −17 for In 5s and In 5p. A shell may have gaps between its marks, so its centre is a mean and needn't be a level. Weight in a distant band can pull a mark far out, and the centre too.", "Densities of states are of both spins, and are converged to about 5%, except beside narrow peaks and in dips. Those at the Fermi level are averaged over about 0.1 eV, so beside a steep edge they take in its tail.", "The rest of the states lies in shells that aren't named, such as most elements' outer s, or in no orbital, as between the atoms. Most metals' empty p shells aren't projected on, so their neighbours' counts and shares take in part of that weight.", "These states are calculated without spin–orbit coupling, which would split Au 5d and In 5p."], "values": {"filled_shells": {"Pd 4d": {"electrons_per_atom": 9.4, "centre_eV": -2.79, "lower_mark_eV": -5.2, "upper_mark_eV": -1.6}, "Au 5d": {"electrons_per_atom": 9.7, "centre_eV": -4.78, "lower_mark_eV": -6.4, "upper_mark_eV": -2.9}, "In 5s": {"electrons_per_atom": 1.3, "centre_eV": -5.81, "lower_mark_eV": -8.7, "upper_mark_eV": -1.3}, "In 5p": {"electrons_per_atom": 2.1, "centre_eV": -4.01, "lower_mark_eV": -7.4, "upper_mark_eV": -0.5}}, "states_at_the_fermi_level_per_eV_per_atom": 0.36, "mean_states_per_eV_per_atom_in_ranges_from_the_fermi_level": {"−1.5 to 0 eV": 0.31, "−0.3 to 0 eV": 0.38, "0 to 0.3 eV": 0.34, "0 to 1.5 eV": 0.32}, "shares_at_the_fermi_level_percent": {"In 5p": 37, "Au 5d": 22, "Pd 4d": 9, "In 5s": 7, "the rest": 25}, "states_at_the_fermi_level_per_eV_per_atom_of_its_element": {"Pd 4d": 0.23, "Au 5d": 0.14, "In 5s": 0.083, "In 5p": 0.47}}, "structure": {"cell": {"a": 7.721, "b": 8.688, "c": 4.032}, "sites": [["Pd", "2a", 0, 0, 0], ["Au", "4e", 0.25, 0.25, 0], ["Au", "4j", 0, 0.2531, 0.5], ["In", "4h", 0.2633, 0, 0.5]], "relaxed_in": "r²SCAN", "starting_structure": "a calculated one from the Alexandria database"}, "ground_state": {"method": "r²SCAN", "program": "our DFT code", "energy_above_hull_meV_per_atom": 19, "magnetic_order": "none"}, "notes_on_the_results": {"notes": ["Within 1.5 eV of the Fermi level the density of states, per eV and atom and averaged over about 0.1 eV, is highest (0.38) at −0.15 eV. Within 1.5 eV of the Fermi level it is lowest (0.23) at −0.85 eV."]}, "run_times": {"this_property": ["Our DFT code, r²SCAN single point with density of states (7 atoms, 324 k-points, 2,304-point k-mesh for the density of states): 20 s on 16 vCPUs (AMD EPYC)."]}}